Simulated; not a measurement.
{"film": "amorphous In–Ga–Zn oxide (In:Ga:Zn = 5:1:6)", "defect": "two H in an oxygen vacancy", "method": "Plane-wave PAW DFT in VASP 6.6.1, with the potentials In_d, Ga_d_GW, Zn, O and H, at 450 eV, in a periodic amorphous cell of about 72 metal atoms, made self-consistent at the one k-point (¼, ¼, ¼). Each run begins with a rough one in PBEsol, which in a charged cell gives a BRMIX warning, as it starts from neutral atoms. Every run is a single point at a structure that r²SCAN relaxed in our DFT code, in a cell that a learned potential had quenched. A defect's structure is a minimum from a search about one site. It needn't be the lowest there, nor its charge the stable one. The cell has one defect for about 100 O, and a uniform background cancels any charge. Its O are matched to the perfect film's by the least movement, which also names any vacant site, and a distance from the defect is from the nearest of that site and its H. r²SCAN and LAK are meta-GGAs, and HSE06 is a screened hybrid. A quadrupole coupling, as NMR sees it, is C_Q = eQV_zz/h, where V_zz is the largest principal value in size of the electric field gradient at the nucleus, with the atoms at rest and no spin. η is that tensor's asymmetry, from 0 to 1, and near 1 the sign of C_Q means little. Q is 2.85783 for ²H, −25.58 for ¹⁷O, 772 for ¹¹⁵In, 107 for ⁷¹Ga and 122 for ⁶⁷Zn, in mb (Pyykkö, Mol. Phys. 116, 1328, 2018), the last good to 8%. The cores are frozen, so their polarisation is left out. The atoms described are any H, any hydroxyl's O, the nearest metal to any H on metal and, where electrons are trapped, the nearby metal or pair of metals whose spheres gain most s electrons in r²SCAN. Beside an H, those must also match the metals that hold the electrons in our DFT code. If that leaves no O or no metal, the most changed one is added, which is that within 4 Å whose 1s level the defect moves most, up or down. In, Ga and Zn count as bonded to O within 2.65, 2.35 and 2.5 Å, and to H within 2.45, 2.2 and 2.25, and H to O within 1.3.", "film's_making": "The film is modelled by 7 cubic, periodic and stoichiometric cells of 162 atoms, with no surface and no hydrogen of their own. A learned potential cooled each from a melt, at 10 K/ps from 1,900 to 700 K, at no pressure. 1 more of this film's cells was dropped for beginning to crystallise. r²SCAN relaxed the cells to zero pressure, though a cube keeps a shear stress of about 1 GPa, and aged them: it put a vacancy (neutral, and +2) or a proton at each O, or a hydride beside each metal atom, relaxed, undid that and relaxed again, and kept any form that was over 0.04 eV lower with no O–O or metal–metal bond. A wider search can still find lower ones. A sputtered or ALD film isn't made so, and its structure may differ.", "known_errors": "Against PySCF's r²SCAN with all electrons in 11 small molecules, the gradients at In, Ga and Zn were on average 10 to 12% too small with the usual potentials, and 2 to 4% with semicore ones, which free the next s and p shells. With either they were about 4% too small at O, and 3% too large at H. In four cells of amorphous InGaZnO₄, semicore potentials raised In's by 10%, Ga's by 9% and Zn's by 4%. No value here is corrected for that. In five defects' cells with the usual potentials, a cutoff of 600 eV or four k-points moved an element's in r²SCAN by under 1% on average. No larger cell was tried, and no second code has repeated a film.", "lab_check": "Against seven measured couplings of Zn, Ga and O in crystalline oxides and hydroxides, r²SCAN's median miss was 20%, which misses our bar of 15%, LAK's 20% and HSE06's 18%. r²SCAN's were 20 to 26% too small at three Ga, 43% at the one Zn, and up to 17% too large at three O. With semicore potentials, which we tried afterwards, its median miss was 18%. We found none at In or H, or in a film.", "series": "Quadrupole couplings: pairs of H in oxygen vacancies in amorphous In–Ga–Zn oxide (In:Ga:Zn = 5:1:6)", "cell": {"name": "cell 3, site 73", "atoms_with_no_defect": "In30 Ga6 Zn36 O90", "side_Å": 12.78, "film's_density_g/cm³": 6.14}, "charge": "0", "hydrogen_is": "two H on metals", "metals_about_the_vacant_site_in_the_perfect_film": "InGaZn", "atoms_within_4_Å_of_the_defect_or_described_below,_by_their_numbers_in_this_cell,_xyz_in_Å": "the vacant site: -0.29 0.02 -0.48; H 161: 0.00 0.00 0.00; H 162: -2.22 0.43 -0.87; Ga 33: 1.32 -0.92 0.02; Zn 60: -0.28 1.65 0.41; In 22: -1.32 0.52 -2.49; In 26: -3.73 -0.53 0.27; O 154: -0.48 -1.43 -2.40; O 99: -4.35 -0.47 -1.87; O 111: -0.78 2.46 -1.46; O 94: 0.59 -2.61 0.21; O 149: -2.51 -2.25 -0.13; O 126: 1.49 2.31 0.53; O 153: 2.40 -0.45 1.49; O 101: 2.67 -0.70 -1.21; O 125: -1.49 1.85 1.85; O 74: -4.92 1.24 0.19; Zn 52: -2.13 -2.48 -2.03; O 104: 0.60 0.93 -3.41; Zn 57: -1.09 -2.88 1.12; O 147: -2.57 0.68 -4.23; O 77: -3.56 0.16 2.33; O 127: -3.96 3.02 -2.43; In 29: -5.44 1.41 -1.86; In 3: 1.22 2.69 -2.19; In 11: -2.31 3.90 -1.61; In 20: -3.95 2.28 1.67; Zn 71: -4.12 -0.47 -3.87; Zn 55: 0.40 -3.44 -1.65; O 107: -3.04 3.89 0.52; In 5: 2.72 1.63 2.19; Zn 67: -1.92 0.61 3.31; In 13: 0.98 -1.16 -4.01", "about_this_form": ["The perfect film here is a lower form of the cell, to which the search for this defect led."], "nuclei": [{"nucleus": "²H of atom 161", "is": "an H on metal", "neighbours_(and_how_many_O_each_metal_has)": "Ga at 1.61 Å (3 O), Zn at 1.72 Å (3 O); nearest O at 2.68 and 2.80 Å", "C_Q_MHz": {"r²SCAN": 0.084, "LAK": 0.087, "HSE06": 0.086}, "η": {"r²SCAN": 0.19, "LAK": 0.19, "HSE06": 0.19}}, {"nucleus": "²H of atom 162", "is": "an H on metal", "neighbours_(and_how_many_O_each_metal_has)": "In at 1.85 Å (4 O), In at 2.13 Å (5 O); nearest O at 2.52 and 2.56 Å", "C_Q_MHz": {"r²SCAN": 0.053, "LAK": 0.055, "HSE06": 0.055}, "η": {"r²SCAN": 0.16, "LAK": 0.17, "HSE06": 0.16}}, {"nucleus": "¹⁷O of atom 99", "is": "the most changed O within 4 Å", "neighbours_(and_how_many_O_each_metal_has)": "Zn at 2.01 Å (5 O), In at 2.12 Å (6 O), In at 2.17 Å (6 O), In at 2.23 Å (5 O)", "from_the_defect_Å": 2.52, "in_the_perfect_film": "Zn at 2.05 Å (5 O), In at 2.21 Å (6 O), In at 2.22 Å (6 O), In at 2.28 Å (5 O)", "moved_from_there_Å": 0.18, "in_the_perfect_film_in_r²SCAN": {"C_Q_MHz": 1.16, "η": 0.27}, "C_Q_MHz": {"r²SCAN": -1.51, "LAK": -1.49, "HSE06": -1.51}, "η": {"r²SCAN": 0.26, "LAK": 0.33, "HSE06": 0.19}}, {"nucleus": "⁷¹Ga of atom 33", "is": "the nearest metal to an H on metal", "neighbours": "O at 1.83, 1.86 and 1.89 Å; H at 1.61 Å; nearest metal In at 3.02 Å", "from_the_defect_Å": 1.61, "in_the_perfect_film": "O at 1.83, 1.87, 1.87 and 1.90 Å; nearest metal In at 3.06 Å", "moved_from_there_Å": 0.2, "in_the_perfect_film_in_r²SCAN": {"C_Q_MHz": -14.6, "η": 0.94}, "C_Q_MHz": {"r²SCAN": -15.0, "LAK": -14.9, "HSE06": -15.4}, "η": {"r²SCAN": 0.61, "LAK": 0.63, "HSE06": 0.6}}, {"nucleus": "¹¹⁵In of atom 22", "is": "the nearest metal to an H on metal", "neighbours": "O at 2.12, 2.15, 2.17 and 2.26 Å; H at 1.85 Å; nearest metal Zn at 3.14 Å", "from_the_defect_Å": 1.85, "in_the_perfect_film": "O at 2.11, 2.14, 2.20, 2.21 and 2.22 Å; nearest metal Zn at 3.17 Å", "moved_from_there_Å": 0.27, "in_the_perfect_film_in_r²SCAN": {"C_Q_MHz": 180, "η": 0.44}, "C_Q_MHz": {"r²SCAN": -172, "LAK": -172, "HSE06": -178}, "η": {"r²SCAN": 0.67, "LAK": 0.67, "HSE06": 0.68}}], "other_atoms_within_4_Å": {"columns": "the atom (and its neighbours), its distance from the defect in Å, C_Q in MHz in the perfect film in r²SCAN, the same here in r²SCAN, LAK and HSE06, and η here in r²SCAN", "rows": ["Zn 60 (3 O and 1 H, was 4 O) 1.72 38.7 -24.5 -24.7 -25.5 0.65", "In 26 (5 O and 1 H, was 5 O) 2.13 -247 -172 -170 -184 0.49", "O 154 (In2Zn2) 2.40 5.00 3.95 3.68 4.13 0.19", "O 111 (In3Zn) 2.56 3.03 -2.60 -2.43 -2.81 0.27", "O 94 (InGaZn2) 2.68 2.74 2.83 2.77 2.89 0.78", "O 149 (InZn3) 2.79 2.10 1.98 1.87 2.05 0.35", "O 126 (In2Zn, was In3Zn) 2.80 2.92 3.69 3.42 3.91 0.48", "O 153 (In2GaZn) 2.86 2.86 2.90 2.69 2.94 0.61", "O 101 (In2Ga) 3.01 -4.07 -4.40 -4.20 -4.56 0.89", "O 125 (In2Zn2) 3.01 -2.55 3.11 2.86 3.25 0.69", "O 74 (In3) 3.02 3.59 3.39 3.03 3.66 0.85", "Zn 52 (4 O) 3.14 -19.5 -17.2 -17.5 -17.9 0.71", "O 104 (In3Zn) 3.19 -2.21 2.08 1.83 2.31 0.64", "Zn 57 (4 O) 3.28 41.4 40.7 41.5 41.1 0.57", "O 147 (In2Zn2) 3.38 -3.44 3.43 3.30 3.58 0.93", "O 77 (In2Zn2) 3.48 -2.42 2.37 2.29 2.54 0.80", "O 127 (In3Zn) 3.49 -2.81 -3.09 -2.82 -3.35 0.37", "In 29 (6 O) 3.51 204 234 232 247 0.44", "In 3 (5 O, was 6 O) 3.51 -208 205 203 215 0.97", "In 11 (5 O) 3.55 183 130 129 137 0.86", "In 20 (6 O) 3.59 -285 -298 -297 -316 0.70", "Zn 71 (5 O) 3.66 -21.9 -24.4 -24.7 -25.4 0.28", "Zn 55 (5 O) 3.71 -14.5 -14.7 -15.1 -15.3 0.70", "O 107 (In4) 3.82 2.09 2.00 1.84 2.15 0.58", "In 5 (6 O) 3.86 -133 -104 -103 -108 0.29", "Zn 67 (4 O) 3.88 31.1 34.6 35.3 35.1 0.72", "In 13 (6 O) 3.93 146 127 124 134 0.73"]}, "run_times": ["r²SCAN ground state, with core levels and field gradients, in VASP, 2 runs (162 to 163 atoms): 581 to 601 s each on 16 vCPUs (Intel Xeon).", "LAK ground state, with core levels and field gradients, in VASP (163 atoms): 843 s on 16 vCPUs (AMD EPYC).", "HSE06 ground state, with core levels and field gradients, in VASP (163 atoms): 1,907 s on 16 vCPUs (Intel Xeon)."]}